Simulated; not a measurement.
{"formula": "CaAl2Si2O7(OH)2·H2O", "space_group": "Cmcm", "property": "the bulk modulus, at the volume where the RPA's energy is least", "method": {"name": "the RPA on the bulk modulus, starting from the crystal as relaxed in r²SCAN", "program": "VASP 6.6.1; our DFT code", "by_quantity": ["bulk modulus: RPA"], "in_general": "Exact exchange plus correlation in the random-phase approximation (RPA), on r²SCAN's orbitals (usually PBEsol's with Na), at five volumes, without vibrations. The ground state's method gives the curve's shape. Against measurements listed by Goldzak et al. (2022) and Levämäki et al. (2014), it missed on average by 2% for seven simple insulators, 4% for ten nonmagnetic transition metals and 7% for five soft metals. r²SCAN missed by 3, 8 and 6%. VASP gives the exchange and correlation energies, or our DFT code for a soft metal, and the other repeats them only in a separate check. Our own scripts choose the cells, combine and extrapolate the runs, and fit the curve.", "caveats": ["The error is judged from the energies' scatter and their changes with the settings, and from the error of the volume, on which a modulus depends steeply. It leaves out the RPA's own error."]}, "notes": ["VASP calculated the energy by the RPA, with exact exchange, on r²SCAN's orbitals, at 7.27, 8.04, 8.88, 9.81 and 10.85 Å³ per atom. The cell's shape changes as it does under a slight pressure in r²SCAN. At each volume, r²SCAN relaxed the atoms.", "The error is judged from the energies' scatter and their changes with the settings, and from the error of the volume, on which a modulus depends steeply. It leaves out the RPA's own error. The calculations went as far as 9 k-points, with reduced cutoffs on the finest mesh."], "values": {"bulk_modulus_by_the_RPA_in_GPa": 128}, "structure": {"cell": {"a": 5.823, "b": 8.824, "c": 13.136}, "sites": [["Ca", "4c", 0, 0.1656, 0.25], ["Al", "8d", 0.25, 0.25, 0], ["H", "8f", 0, 0.0348, 0.5644], ["H", "8f", 0, 0.1645, 0.6882], ["Si", "8f", 0, 0.4826, 0.6327], ["O", "4c", 0, 0.4502, 0.25], ["O", "4c", 0, 0.8962, 0.25], ["O", "8f", 0, 0.1427, 0.552], ["O", "8f", 0, 0.3602, 0.0652], ["O", "16h", 0.2293, 0.3819, 0.6153]], "relaxed_in": "r²SCAN", "starting_structure": "a measured one from the Crystallography Open Database"}, "notes_on_the_results": {"notes": ["Bulk modulus by the RPA: 128 ± 7 GPa, at zero pressure and without vibrations. That is at 8.94 Å³ per atom, where its energy is least.", "From the same cells r²SCAN gives 130 GPa, at its own 8.88 Å³ per atom. The two methods' own moduli differ by no more than the error, so this doesn't settle which is the larger.", "At those volumes the RPA's energy lies 184, 44, 0, 28 and 108 meV per atom above the lowest of them, and r²SCAN's figures are 173, 40, 0, 33 and 117.", "r²SCAN's curve is scaled and tilted to fit the RPA's energies, which scatter about it by 0.6 meV per atom. The symmetry is kept, so nothing here tests whether the crystal is stable.", "The exact exchange has a correction for the frozen outer core of Al and Si, from separate runs with and without those shells in the valence."], "on_the_method": {"uncertainty_of_the_calculation": {"bulk modulus": "6 GPa"}}}, "run_times": {"this_calculation": ["Our DFT code, r²SCAN relaxation in a fixed cell, 8 runs (38 atoms, 147 k-points): from 16 s (3 steps) to 1.9 min (7 steps) on 16 vCPUs, summing to 5.5 min."]}}